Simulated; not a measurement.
{"formula": "LaVOSe2", "space_group": "C2/m", "property": "surface energy and work function", "of": {"face": "(0 0 1)", "termination": "half a plane of Se, with half a plane of V at 0.30 Å, half a plane of Se at 0.61 Å and LaSe at 2.87 Å beneath it as cut"}, "method": {"name": "r²SCAN on a slab", "program": "dft", "known_error": "In our r²SCAN tests on four faces of Fe and Ni, work functions were 0.25 to 1.0 eV too low, and Fe's mean surface energy matched measurement; other magnets' are untested."}, "notes": ["The slab was started in the crystal's magnetic order, and no other was tried at the face.", "The surface stress is rough: in our test on one face of a metal, it went from 0.8 to 1.9 N/m with the mesh and the thickness.", "The moments are sizes, for each element's outermost atoms, however deep those lie. Each is within a sphere whose radius is about 0.4 of its atom's shortest bond, so a change in that bond at the face changes the value by that alone.", "The cut isn't flat, but goes round some atoms.", "The cut breaks 13.1 La–Se (3.17 to 3.25 Å) and 4.4 V–Se (2.61 Å) bonds per nm², for the two new faces together.", "The slab is bare and stoichiometric. A learned potential (PET-OMat) chose its cut and starting positions, from which r²SCAN relaxed it. A reconstruction may have been missed, and no other thickness was tried.", "The remaining notes are on the crystal's structure and ground state.", "One compound that might be among its lowest competing phases, La₁₃V₇O₁₅Se₁₆ (space group Cmc2_1, with 102 atoms in its primitive cell), went uncalculated, so the energy above the hull may be too low.", "r²SCAN can give a metal moments that are too large, or that the real one lacks, and can choose the wrong order."], "caution": "The crystal's structure or ground state is in some doubt; see the notes after the results.", "structure": {"cell": {"a": 11.755, "b": 3.887, "c": 8.492, "beta": 90.08}, "sites": [["La", "4i", 0.2306, 0, 0.6967], ["V", "2a", 0, 0, 0], ["V", "2d", 0, 0.5, 0.5], ["O", "4i", 0.3367, 0, 0.4429], ["Se", "4i", 0.0451, 0, 0.3007], ["Se", "4i", 0.3596, 0, 0.0358]], "relaxed_in": "r²SCAN", "starting_structure": "a measured one from the Crystallography Open Database", "slab": {"atoms": 40, "thickness_A": 17.0, "surface_cell": {"a": 3.89, "b": 11.76, "gamma": 90.0}}}, "values": {"surface_energy_J_per_m2": 0.54, "work_function_eV": 5.4, "tensile_surface_stress_averaged_over_directions_N_per_m": 1.7, "outer_atoms_move_out_from_slab_middle_A": {"Se": -0.15}, "moment_within_spheres_of_topmost_atoms_μB": {"V": 1.81}, "their_moment_within_spheres_in_the_crystal_μB": {"V": 1.86}}, "ground_state": {"method": "r²SCAN", "program": "dft", "energy_above_hull_meV_per_atom": 4, "magnetic_order": "antiferromagnetic", "kind_of_order_is_decided_in_this_method": false}, "notes_on_the_results": {"notes": ["The remaining notes are on the crystal's structure and ground state.", "The magnetic order is undecided, since the lowest states are too close to rank with confidence.", "The ground state's bands, in r²SCAN, touch or overlap only slightly, and that functional can close a real gap."]}, "run_times": {"this_property": ["The learned potential PET-OMat, first guess at the structure, which DFT may not use (20 atoms): 8 s on 4 vCPUs (Intel Xeon).", "The learned potential PET-OMat, screening and relaxations of candidate slabs, 5 runs: from 49 s (at most 96 atoms, 1 face) to 4.5 min (at most 96 atoms, 14 faces) on 16 vCPUs, summing to 8.7 min.", "r²SCAN relaxation in a fixed cell, 3 runs (spin-polarised, cell with vacuum): from 2.2 min (20 atoms, 50 k-points, 6 steps) to 7.8 min (40 atoms, 25 k-points, 10 steps) on 16 vCPUs (AMD EPYC), summing to 17 min.", "r²SCAN single point, 6 runs (spin-polarised): from 75 s (20 atoms, 560 k-points) to 5.9 min (40 atoms, 49 k-points, cell with vacuum) on 16 vCPUs (AMD EPYC), summing to 19 min.", "r²SCAN single point with band energies (40 atoms, 49 k-points, bands at 16 k-points, spin-polarised, cell with vacuum): 8.8 min on 16 vCPUs (AMD EPYC).", "r²SCAN relaxation in a fixed cell, with its SCF unconverged, 2 runs (60 atoms, 20 k-points, spin-polarised, cell with vacuum): 67 min to 2.7 h each on 16 vCPUs (AMD EPYC).", "r²SCAN relaxation in a fixed cell, out of memory (60 atoms, 20 k-points, spin-polarised, cell with vacuum): 6 s on 32 vCPUs (AMD EPYC).", "Together these used 75 vCPU-hours.", "These runs were for 4 cuts of its faces together."]}}